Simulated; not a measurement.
{"formula": "Cs2Sr2NpS6", "space_group": "C2/m", "property": "altermagnetism and spin splitting", "method": {"name": "r²SCAN+rVV10", "program": "dft", "known_error": "Its classing of a given order agreed with a second analysis for all 137 antiferromagnets in our tests, so it is as sure as the calculated order and structure."}, "notes": ["These values belong to the calculated collinear order, which may well not be the real one, and another order would have others.", "In the calculated order, spins are opposed in half of the Np–Np pairs at 7.20 Å and in all at 7.31 Å. The real crystal's pattern can be another.", "The values leave out spin–orbit coupling.", "The remaining notes are on the crystal's structure and ground state.", "A partly filled 5f shell has several states in r²SCAN, and a calculation can end in one that is up to 0.1 eV per atom above the lowest, with another gap and another ranking of the magnetic orders.", "The moments on neptunium are the spins alone, without the orbital moment, which opposes the spin and is usually as large or larger. The real moments on neptunium, and their order, may be quite different, or they may vanish.", "r²SCAN puts the filled 5f levels of neptunium too high and the empty ones too low, so the real gap may be much wider than r²SCAN's.", "r²SCAN+rVV10 can choose the wrong magnetic order, or give one to a crystal that really has none."], "values": {"is_altermagnet": false, "largest_spin_moment_within_a_sphere_μB": 1.68}, "structure": {"cell": {"a": 7.309, "b": 12.405, "c": 8.441, "beta": 107.63}, "sites": [["Cs", "4g", 0, 0.1774, 0], ["Sr", "4h", 0, 0.3351, 0.5], ["Np", "2c", 0, 0, 0.5], ["S", "4i", 0.2222, 0, 0.3164], ["S", "8j", 0.2095, 0.1462, 0.6828]], "relaxed_in": "r²SCAN+rVV10", "starting_structure": "a calculated one from the Alexandria database"}, "ground_state": {"method": "r²SCAN+rVV10", "program": "dft", "energy_above_hull_meV_per_atom": 81, "magnetic_order": "antiferromagnetic"}, "notes_on_the_results": {"notes": ["It isn't an altermagnet, since a translation takes one spin's atoms to the other's, which makes the two spins' bands the same at every k-point. None of the orders that were searched is one.", "The remaining notes are on the crystal's structure and ground state.", "The spins lie 7.2 Å or more apart and hardly couple, so they would be paramagnetic at all but the lowest temperatures."]}}